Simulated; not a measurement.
{"material": "amorphous B₅₆Ge₃₈Si₆ oxide", "family": "silicate glasses and oxynitrides", "design": {"base": "B", "second": "Ge", "second_percent": 38, "third": "Si", "third_percent": 6, "fourth": null, "fourth_percent": 0, "nitrogen": 0}, "nominal_atomic_percent": {"B": 20.59, "Ge": 13.97, "O": 63.24, "Si": 2.21}, "method": "The learned potential PET-MAD-S 1.6 cooled 6 melts of about 99 atoms (starting temperature 3400 to 3800 K) at 92 to 110 K/ps, with its pressure corrected to DFT's, to 45% of their starting temperature, and then to 300 K in a few ps. r²SCAN+rVV10 then relaxed each glass's atoms and volume at 0 K. Springs kept the hot anions from pairing. So fast a quench leaves more disorder than a real glass has, and the composition may really crystallise or unmix. VASP then calculated the cells in r²SCAN+rVV10 at one k-point, without spin. A cell counts as relaxed if no force is over 0.15 eV/Å. A learned potential proposes how the ions follow a strain or a field, and directions in which it slides are pinned. That can leave one cell's modulus a fifth too high. The moduli are Voigt's averages, an upper bound. Neighbours are counted within 1.32 times the cation's usual distance to its three nearest anions, and their means are over the cations. The mean bond length averages each kind of bond's median. The formation energy is from the elements' crystals and molecules, whose runs had their own cutoff and k-meshes, with no correction. The electrons' responses are plain r²SCAN's. The spectrum is of independent electrons on a finer mesh, with the empty bands raised by HSE06's shift. Tauc's line is fitted where α is 30,000 to 200,000 per cm, and no gap is given where it ends well below the cells' lowest transitions. The index is at 633 nm, from ε∞ in a finite field, with that spectrum's dispersion.", "check_against_measurements": {"summary": "Against measurements on dense films and bulk glasses of oxides and oxynitrides, this method's mean error, and its root-mean-square error in a change, were: density 1% low and 5% (45 cases); Young's modulus 18% low and 21% (29 cases); index 1% high and 3% (34 cases); dielectric constant κ 3% low and 37% (76 cases); Tauc gap 13% low and 23% (31 cases, and 1 with no value). Over amorphous materials of all sorts, they were 1% high and 2% for 50 bond lengths, and 1% high and 13% for 53 coordination numbers. No formation energy or thermal conductivity was compared.", "properties": {"density": {"bar": "met", "least_change_taken_as_resolved": "12%"}, "Young's modulus": {"bar": "missed, with an error in a change of 21% (23% among films), against a bar of 11% and 64% for predicting no change", "least_change_taken_as_resolved": "26%"}, "refractive index": {"bar": "missed, with an error in a change of 4.1% among films, against a bar of 3.5% and 19% for predicting no change", "least_change_taken_as_resolved": "7%"}, "dielectric constant κ": {"bar": "missed, with an error in a change of 37% (45% among films), against a bar of 15% and 90% for predicting no change", "least_change_taken_as_resolved": "57%"}, "Tauc gap": {"bar": "missed, with an error in a change of 23%, against a bar of 9% and 39% for predicting no change", "least_change_taken_as_resolved": "26%"}, "mean bond length": {"bar": "missed, with an error in a change of 2.7% among films, against a bar of 2% and 22% for predicting no change", "least_change_taken_as_resolved": "4%"}, "mean coordination number": {"bar": "missed, with an error in a change of 13% (15% among films), against a bar of 10% and 69% for predicting no change", "least_change_taken_as_resolved": "17%"}}}, "density_g_per_cm3": {"mean": 2.697, "standard_error": 0.051, "cells": 6}, "youngs_modulus_gpa": {"mean": 32.456, "standard_error": 1.601, "cells": 5}, "refractive_index": {"mean": 1.524, "standard_error": 0.008, "cells": 4}, "static_dielectric_constant": {"mean": 4.226, "standard_error": 0.093, "cells": 4}, "tauc_gap_ev": {"mean": 5.921, "standard_error": 0.062, "cells": 4}, "mean_coordination": {"mean": 3.454, "standard_error": 0.015, "cells": 6}, "mean_bond_length_angstrom": {"mean": 1.555, "standard_error": 0.002, "cells": 6}, "formation_energy_ev_per_atom": {"mean": -2.197, "standard_error": 0.008, "cells": 6}, "reuss_lower_bound_on_youngs_modulus_gpa": 26.256, "neighbours": {"B": {"O": {"number": 3.008, "median_distance_angstrom": 1.37}}, "Ge": {"O": {"number": 4.024, "median_distance_angstrom": 1.748}}, "O": {"B": {"number": 0.979, "median_distance_angstrom": 1.37}, "Ge": {"number": 0.891, "median_distance_angstrom": 1.748}, "Si": {"number": 0.139, "median_distance_angstrom": 1.618}}, "Si": {"O": {"number": 4.0, "median_distance_angstrom": 1.618}}}, "spectrum": {"note": "Near and below the gap it includes the defect states that so fast a quench leaves.", "photon_energy_ev": [4.9, 5.4, 5.9, 6.4, 6.9, 7.4, 7.9, 8.4, 8.9], "epsilon_2": [0.001, 0.001, 0.006, 0.048, 0.25, 0.545, 0.83, 0.918, 0.975]}, "notes_on_the_results": {"remarks": ["Cell 2 gave no elastic constants. They came out unstable, which this method's noise can cause.", "HSE06's highest filled and lowest empty levels at Γ, which may be a defect's, lie 4.81, 5.85, 6.11, 5.96 eV apart in the cells. It puts the six levels on each side of the gap 1.39 eV further apart, on average, than r²SCAN does.", "Tauc's line is fitted to the cells' mean r²SCAN spectrum of independent electrons, raised by that much, where α is 30,000 to 200,000 cm⁻¹. α first reaches 10,000 cm⁻¹ at 6.45 eV and 100,000 cm⁻¹ at 7.30 eV.", "The cells' own indices are 1.524, 1.510, 1.546, 1.516, and those cells' mean density is 2.683 g/cm³."]}, "run_times": ["melt and quench on the learned potential PET-MAD-S 1.6 (with VASP's single points, to correct its pressure), 6 runs (98 to 103 atoms): 5,694 to 9,894 s each on 4 vCPUs (AMD EPYC).", "r²SCAN+rVV10 relaxation in VASP, 6 runs (98 to 103 atoms): 815 to 1,873 s each on 16 vCPUs (AMD EPYC, Intel Xeon).", "r²SCAN response to a field in VASP, 4 runs (98 atoms): 1,166 to 2,004 s each on 16 vCPUs (AMD EPYC, Intel Xeon).", "r²SCAN response to a field in VASP (again, by damped steps, as the Born charges had missed their sum rule), 3 runs (98 atoms): 1,583 to 6,452 s each on 16 vCPUs (AMD EPYC, Intel Xeon).", "r²SCAN+rVV10 force constants in VASP, 4 runs (98 atoms): 1,018 to 1,600 s each on 16 vCPUs (AMD EPYC, Intel Xeon).", "r²SCAN+rVV10 elastic constants in VASP, 5 runs (98 to 103 atoms): 1,672 to 2,827 s each on 16 vCPUs (AMD EPYC, Intel Xeon).", "HSE06 levels in VASP, 4 runs (98 atoms): 107 to 285 s each on 16 vCPUs (AMD EPYC, Intel Xeon).", "r²SCAN optical spectrum in VASP, 4 runs (98 atoms): 627 to 1,222 s each on 16 vCPUs (AMD EPYC, Intel Xeon).", "r²SCAN+rVV10 elastic constants in VASP, with no result: 2,733 s on 16 vCPUs (AMD EPYC)."]}